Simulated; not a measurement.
{"formula": "NiP2O6", "space_group": "C2/c", "property": "surface energy and band edges", "of": {"face": "(1 1 0)", "termination": "half a plane of Ni, with Ni at 0.36 Å and O at 0.54 Å beneath it as cut"}, "method": {"name": "r²SCAN+U (U = 2.4 eV on Ni) on a slab, with HSE06 for the band edges that are marked so", "program": "dft", "known_error": "Magnets with a gap are untested, and on ten faces of other crystals ionisation energies were on average 0.8 eV too low in r²SCAN and 0.4 eV off in HSE06, and up to 1.7 and 1.1 too low. No slab in those tests had a U."}, "notes": ["The slab was started in the crystal's magnetic order, and no other was tried at the face.", "The band edges are the crystal's own, and leave out the face's states in the gap.", "The moments are sizes, for each element's outermost atoms, however deep those lie. Each is within a sphere whose radius is about 0.4 of its atom's shortest bond, so a change in that bond at the face changes the value by that alone.", "The cut leaves half of one plane on each side, and a face that ends in a whole plane can have very different values.", "The cut breaks 13.9 Ni–O (2.00 to 2.10 Å) bonds per nm², for the two new faces together.", "With a U, the d or f electrons at a face may have several states, and no other was sought.", "The slab is bare and stoichiometric. A learned potential (PET-OMat) chose its cut and starting positions, from which r²SCAN+U relaxed it, with its middle held. A reconstruction may have been missed.", "The remaining notes are on the crystal's structure and ground state.", "In our tests on oxides of divalent Mn or Ni, the gap in r²SCAN with a U was mostly too narrow, by up to 1.8 eV.", "r²SCAN+U can choose the wrong magnetic order, or give one to a crystal that really has none."], "caution": "Some of these results are doubtful; see the notes after them.", "values": {"surface_energy_J_per_m2": 0.83, "ionisation_energy_eV": 7.77, "electron_affinity_eV": 3.03, "ionisation_energy_hse06_eV": 8.46, "electron_affinity_hse06_eV": 2.51, "gap_at_face_eV": 2.93, "filled_surface_states_above_valence_top_eV": 0.15, "empty_surface_states_below_conduction_bottom_eV": 1.66, "tensile_surface_stress_averaged_over_directions_N_per_m": -0.4, "outer_atoms_move_out_from_slab_middle_A": {"Ni": -0.92}, "moment_within_spheres_of_topmost_atoms_μB": {"Ni": 1.7}, "their_moment_within_spheres_in_the_crystal_μB": {"Ni": 1.74}}, "structure": {"cell": {"a": 11.643, "b": 8.23, "c": 9.891, "beta": 118.56}, "sites": [["Ni", "4c", 0.25, 0.25, 0], ["Ni", "4e", 0, 0.5569, 0.25], ["P", "8f", 0.0104, 0.2392, 0.4773], ["P", "8f", 0.1974, 0.0081, 0.6977], ["O", "8f", 0.0334, 0.3826, 0.4057], ["O", "8f", 0.0485, 0.2576, 0.9164], ["O", "8f", 0.0753, 0.1089, 0.1522], ["O", "8f", 0.146, 0.1451, 0.5674], ["O", "8f", 0.2002, 0.4158, 0.823], ["O", "8f", 0.2346, 0.0755, 0.8505]], "relaxed_in": "r²SCAN+U (U = 2.4 eV on Ni)", "starting_structure": "a calculated one from the Materials Project", "slab": {"atoms": 216, "thickness_A": 19.2, "surface_cell": {"a": 9.89, "b": 13.82, "gamma": 108.2}}}, "ground_state": {"method": "r²SCAN+U", "program": "dft", "energy_above_hull_meV_per_atom": 0, "magnetic_order": "antiferromagnetic"}, "notes_on_the_results": {"notes": ["Relaxing moves Ni atoms by up to 4.3 Å, so the values are of a face that has rearranged, and may no longer end as it was cut.", "The surface energy isn't converged with thickness, or else the two slabs' spins or orbitals are in different states: a thinner slab gives 1.06 J/m².", "The gap at the face isn't converged with thickness: a thinner slab's is at most 1.77 eV.", "The surface stress isn't converged with thickness: a thinner slab gives -0.7 N/m.", "Another cut of this face gives 0.9 J/m²."]}, "run_times": {"this_property": ["The learned potential PET-OMat, first guess at the structure, which DFT may not use (72 atoms): 11 s on 4 vCPUs (AMD EPYC).", "The learned potential PET-OMat, screening and relaxations of candidate slabs, 6 runs: from 9 s (at most 96 atoms) to 16 min (at most 200 atoms, 7 faces) on 16 vCPUs (AMD EPYC), summing to 33 min.", "r²SCAN+U relaxation in a fixed cell, 8 runs (4 k-points, spin-polarised, cell with vacuum): from 6.0 min (144 atoms, 7 steps) to 2.3 h (216 atoms, 46 steps) on 16 vCPUs (Intel Xeon), summing to 4.0 h.", "r²SCAN+U single point, 16 runs (spin-polarised): from 26 s (72 atoms, 18 k-points) to 18 min (216 atoms, 6 k-points, cell with vacuum) on 16 vCPUs (Intel Xeon), summing to 83 min.", "r²SCAN+U single point with band energies, 6 runs (spin-polarised): from 19 s (72 atoms, 8 k-points, bands at 1 k-point) to 40 min (216 atoms, 6 k-points, bands at 17 k-points, cell with vacuum) on 16 vCPUs, summing to 2.0 h.", "HSE06 single point with band energies (72 atoms, 8 k-points, bands at 2 k-points, spin-polarised): 1.7 min on 32 vCPUs (AMD EPYC).", "HSE06 single point, 4 runs (144 atoms, spin-polarised, cell with vacuum): from 11 min (2 k-points) to 29 min (4 k-points) on 16 vCPUs (Intel Xeon), summing to 79 min.", "Together these used 149 vCPU-hours.", "These runs were for 4 cuts of its faces together."]}}